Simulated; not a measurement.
{"formula": "Ba2In", "space_group": "Pnma", "property": "barrier to an atom's migration", "of": {"atom": "Ba", "mechanism": "vacancy", "path": "the easiest"}, "method": {"name": "r²SCAN in a supercell, on paths from nudged elastic bands in the learned potential PET-OMat", "program": "The DFT code, with UPET 0.3.1 and ASE 3.30 for the paths", "known_error": "For vacancies in eight pure metals in our tests, plain r²SCAN missed measured barriers by 0.12 eV on average."}, "notes": ["The barrier is the least energy, above the lowest form of one isolated vacancy, at which the hops that were found join into an endless path. The energy to make the vacancy, its binding to other defects, and zero-point motion are left out.", "The supercell has 48 atoms and repeats every 13.7 Å, with the crystal's lattice held. The vacancy is neutral, since the crystal is a metal.", "The potential's own figures and the size corrections come from structures that the learned potential PET-OMat relaxed and DFT didn't. The potential was trained on PBE.", "Only hops between Ba's own sites were tried, though in an alloy a path through another element's may be lower.", "Each energy has its own size correction, for the strain between the defect and its periodic copies, which the potential finds in a cell of 288 atoms.", "The limiting hop is that of DFT's path, and needn't be the one that sets the potential's own barrier.", "PET-OMat takes no spins as input, and learned mostly from parallel ones.", "An element's sites are numbered in the order in which the structure lists them.", "The search follows a limited number of forms and hops, and can miss a lower path.", "Fixed settings of the search for hops, unless a run says otherwise: BFGS relaxes the defect's forms to 0.015 eV/Å or for 150 steps, whichever comes first. Each hop is first relaxed halfway along, in up to 5 of the roomiest ways past the atoms in between. Only hops that may bear on a barrier, and a few more, get a band, by one of those ways. Another way gets one only if its middle lies below that band's top, so a lower way can be missed. A band starts with 5 to 9 images between its ends, and has springs of 1 eV/Å² and the improved tangent. FIRE moves it to 0.3 eV/Å or for 25 steps, and then, with its top image climbing and looser limits for the others, to 0.04 eV/Å or for 80 steps. A band that passes a resting place is split there. A top image that hasn't settled is then moved on its own, by BFGS. A hop is given up if its ends relax to other places, if over 0.12 eV/Å is left on its top image, or if an atom jumps over 2.2 Å between images. In a larger cell BFGS relaxes each form and saddle to 0.01 eV/Å or for 110 steps, with a saddle kept from moving along its unstable mode, or along its band if none is found. It counts as lost there if its fastest atom's distance to one of its 4 nearest neighbours changes by over 0.3 Å. Any band still running 120 minutes into the search is stopped, and so is any relaxation at 180 minutes.", "Fixed settings of the denser bands in PET-OMat: up to 12 hops that still have no saddle, and may decide the easiest path or the barrier that was asked for, get such bands from two starts, and keep the lower. Those have 7 to 35 images between their ends, whatever number the run has set, and springs of 5 eV/Å². FIRE moves them whole for up to 250 steps, and only then do their top images climb, by BFGS. They are given up 220 minutes into the search, and in this potential the search's other two limits on time are 180 minutes longer than usual.", "Fixed settings of DFT's correction of a hop: it takes up to 10 quasi-Newton steps, which start from the potential's force constants and move no atom over 0.2 Å. They end once the next is predicted to change the energy by under 0.02 eV, or 0.06 after the last that is allowed, and that change is added. A saddle whose first forces reach 0.15 eV/Å (rms) is also tested by a step off it, if any step is left."], "caution": "The crystal's structure or ground state is in some doubt; see the notes after the results.", "values": {"barrier_eV": 0.31, "path_crosses_the_crystal": "along b", "hops_calculated_in_DFT": [{"between": "Ba1 and Ba2", "length_Å": 4.24, "saddle_above_the_lowest_form_eV": 0.31}, {"between": "Ba1 and Ba2", "length_Å": 4.1, "saddle_above_the_lowest_form_eV": 0.36}], "energy_above_the_lowest_form_eV": {"Ba1": 0.0, "Ba2": 0.23}, "neighbours_of_the_moving_atom": {"at_the_limiting_saddle": "3 In at 3.49 to 3.94 Å and 6 Ba at 4.05 to 4.69 Å", "nearest_other_atom_there": "Ba at 4.78 Å", "nearest_In_there_had_they_not_moved": "3.04 to 4.15 Å", "nearest_In_when_it_is_on_its_lattice_site": "4 at 3.55 to 3.64 Å"}, "size_correction_in_the_barrier_eV": 0.06, "by_the_learned_potential_alone": {"barrier_eV": 0.26, "energies_along_the_limiting_hop_without_size_correction_eV": [0.0, 0.05, 0.12, 0.2, 0.23, 0.22, 0.18, 0.12, 0.07], "limiting_hop_bows_by_Å": 0.2}}, "structure": {"cell": {"a": 8.243, "b": 5.926, "c": 10.975}, "sites": [["Ba", "4c", 0.0198, 0.25, 0.1899], ["Ba", "4c", 0.1729, 0.25, 0.5752], ["In", "4c", 0.2361, 0.25, 0.8955]], "relaxed_in": "r²SCAN", "starting_structure": "a calculated one from the Materials Project"}, "ground_state": {"method": "r²SCAN", "program": "dft", "energy_above_hull_meV_per_atom": 10, "magnetic_order": "ferromagnetic", "kind_of_order_is_decided_in_this_method": false}, "notes_on_the_results": {"notes": ["As the potential relaxes it, without DFT, the vacancy is lowest at Ba1. It is 0.07 eV higher at Ba2.", "The supercell's net moment is 7.5 μB with the vacancy at rest, and 3.6 at the saddle. Each was started from one pattern of spins, and other states of the spins or orbitals, which weren't searched, could shift the barrier.", "On the potential's vacancy and saddle, r²SCAN found forces of 0.05 eV/Å (rms). Relaxing them in r²SCAN moved atoms by up to 0.23 Å. That took 1 step for the vacancy and 2 steps for the saddle.", "Of 11 candidate hops, the potential has a finished band for 6. With no correction for the cell's size, it has the limiting hop's top at 0.23 eV. The lowest hops that this calculation left to the potential are one from Ba1 to Ba2, of 4.08 Å in the ac plane, with its top at 0.25 eV; one from Ba1 to Ba2, of 4.41 Å in the ac plane, at 0.40 eV; one from Ba1 to Ba1, of 4.33 Å in the ac plane, at 0.49 eV. Those with no finished band include one from Ba1 to Ba1, of 5.13 Å, whose roughly relaxed middle lies at 0.84 eV.", "Joining hops into one network in all three directions takes 0.36 eV, by a calculation that rests partly on structures which only the potential relaxed.", "In the supercell the potential has 0.28 eV for the saddle that limits its own easiest path, and on the same structures, with no atom moved, a second potential, MACE-MPA-0, has 0.45 eV.", "The remaining notes are on the crystal's structure and ground state.", "Learned potentials relaxed some other structures of this formula and put them higher, and DFT didn't calculate them, so one may still be lower.", "The magnetic order is undecided, since the lowest states are too close to rank with confidence. DFT often gives a metal weak moments that the real one lacks, so this one's may not be real."]}, "run_times": {"this_property": ["The learned potential PET-OMat, relaxations and nudged elastic bands for a vacancy's hops, then single points of the smaller cell in MACE-MPA-0 (47 atoms, at least 6 paths, minima and saddles relaxed again with 287 atoms): 3.8 min on 16 vCPUs (AMD EPYC).", "The learned potential PET-OMat, finite-difference Hessian to precondition DFT's steps, 4 runs (47 atoms): 25 to 31 s each on 4 vCPUs (AMD EPYC), summing to 1.9 min.", "r²SCAN single point, 9 runs (47 atoms, 3×3×3 k-mesh, spin-polarised): 7.1 to 36 min each on 16 vCPUs (AMD EPYC), summing to 2.7 h.", "Together these used 44 vCPU-hours."]}}